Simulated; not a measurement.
{"formula": "C4H9NaO7", "space_group": "P-1", "property": "orbital make-up of the electronic states", "method": {"name": "r²SCAN+rVV10, with Löwdin's projections of the states", "program": "our DFT code", "known_error": "In our tests on 61 crystals, our DFT code and VASP agreed within 0.05 eV on a centre and 1 point on a share nine times in ten, but another choice of orbitals often changes a share by 10 to 60% of itself, and typically moves a centre by 0.1 eV, or by 0.3 for an early metal's d and 0.7 for a metal's p."}, "notes": ["Our DFT code projects the states on free atoms' orbitals, made orthogonal by Löwdin's method, and our own script averages over energy, so counts and shares are approximate.", "A shell's centre is the mean energy of the middle 80% of its filled states, over all its element's atoms, and its marks are the means around their 10% and 90% points. Its count includes its share of the bonds, so a formally empty shell has one too.", "What a shell has below the lowest energy that is counted, as in the 2s bands of N, O and F, is left out, so its count can be short.", "Energies are from the valence-band top, and states are counted down to −12 eV. A shell may have gaps between its marks, so its centre is a mean and needn't be a level. Weight in a distant band can pull a mark far out, and the centre too.", "The shares of the highest filled and the lowest empty state are means over any states that are degenerate with them. Those within 0.3 eV can differ, since a flatter band nearby can outweigh that state.", "The rest of the states lies in shells that aren't named, such as most elements' outer s, or in no orbital, as between the atoms. Most metals' empty p shells aren't projected on, so their neighbours' counts and shares take in part of that weight.", "The remaining notes are on the crystal's structure and ground state.", "The gap in r²SCAN+rVV10 is typically 20 to 30% too narrow, by our tests."], "values": {"filled_shells": {"H 1s": {"electrons_per_atom": 0.4, "centre_eV": -5.58, "lower_mark_eV": -8.5, "upper_mark_eV": -2.7}, "C 2p": {"electrons_per_atom": 2.4, "centre_eV": -4.6, "lower_mark_eV": -9.2, "upper_mark_eV": -0.5}, "O 2p": {"electrons_per_atom": 4.9, "centre_eV": -2.64, "lower_mark_eV": -6.7, "upper_mark_eV": -0.2}}, "shares_within_0.3_eV_of_the_valence_band_top_percent": {"O 2p": 87, "C 2p": 9, "H 1s": 1, "the rest": 2}, "shares_within_0.3_eV_of_the_conduction_band_bottom_percent": {"C 2p": 70, "O 2p": 27, "the rest": 3}, "shares_of_the_highest_filled_state_percent": {"O 2p": 96, "C 2p": 2, "the rest": 1}, "shares_of_the_lowest_empty_state_percent": {"C 2p": 70, "O 2p": 27, "the rest": 2}}, "structure": {"cell": {"a": 5.858, "b": 6.078, "c": 11.143, "alpha": 103.76, "beta": 91.23, "gamma": 99.19}, "sites": [["Na", "2i", 0.2465, 0.4596, 0.0691], ["H", "2i", 0.0928, 0.2479, 0.4947], ["H", "2i", 0.1761, 0.1637, 0.2309], ["H", "2i", 0.1832, 0.8993, 0.0473], ["H", "2i", 0.1801, 0.7894, 0.906], ["H", "2i", 0.2408, 0.3621, 0.8272], ["H", "2i", 0.3644, 0.1642, 0.8366], ["H", "2i", 0.4231, 0.6904, 0.3574], ["H", "2i", 0.432, 0.1593, 0.199], ["H", "2i", 0.4809, 0.2266, 0.4306], ["C", "2i", 0.0571, 0.6888, 0.3503], ["C", "2i", 0.1897, 0.8077, 0.6485], ["C", "2i", 0.2837, 0.7165, 0.4193], ["C", "2i", 0.3385, 0.7643, 0.5413], ["O", "2i", 0.0271, 0.2029, 0.3693], ["O", "2i", 0.0485, 0.6382, 0.2364], ["O", "2i", 0.131, 0.2847, 0.5908], ["O", "2i", 0.1421, 0.7533, 0.9843], ["O", "2i", 0.2781, 0.1572, 0.1621], ["O", "2i", 0.2881, 0.8525, 0.7548], ["O", "2i", 0.3773, 0.3293, 0.8676]], "relaxed_in": "r²SCAN+rVV10", "starting_structure": "a measured one from the Crystallography Open Database"}, "ground_state": {"method": "r²SCAN+rVV10", "program": "our DFT code", "energy_above_hull_meV_per_atom": 103, "magnetic_order": "none"}, "run_times": {"this_property": ["Our DFT code, r²SCAN+rVV10 single point with density of states (42 atoms, 75 k-points, 500-point k-mesh for the density of states): 70 s on 16 vCPUs (AMD EPYC)."]}}